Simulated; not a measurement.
{"formula": "Ni3TeO6", "space_group": "R3", "property": "relaxed structure and ground state", "method": {"name": "AM05", "program": "VASP 6.6.1", "in_general": "The crystal is relaxed with density functional theory in VASP, a plane-wave PAW code, using AM05, a GGA functional, with spin. DFT starts from a learned potential's guess (PET-MAD or PET-OMat) where that lies near the starting structure, and from the starting structure too where the guess goes far. A few collinear magnetic orders are tried wherever a moment survives, and the relaxation keeps the starting symmetry unless such an order lowers it. All this is at 0 K, for perfectly ordered crystals, without zero-point energy, spin–orbit coupling, a Hubbard U or long-range dispersion forces. VASP gives the energies, forces and stresses, and our own optimiser moves the atoms and the cell, with the stress corrected for the finite cutoff."}, "values": {"volume_Å3_per_atom": 10.21, "density_g_per_cm3": 6.5, "band_gap_eV": 0.15, "least_direct_gap_eV": 0.32, "magnetic_order": "ferrimagnetic", "net_spin_moment_μB_per_formula_unit": 2.0, "largest_atomic_spin_moment_μB": 1.42}, "structure": {"cell": {"a": 5.066, "c": 13.782}, "sites": [["Ni", "3a", 0, 0, 0], ["Ni", "3a", 0, 0, 0.1999], ["Ni", "3a", 0, 0, 0.4959], ["Te", "3a", 0, 0, 0.6938], ["O", "9b", 0.0272, 0.6701, 0.7615], ["O", "9b", 0.0282, 0.3662, 0.2644]], "relaxed_in": "AM05", "starting_structure": "a measured one from the Crystallography Open Database", "before_relaxation": {"space_group": "R3", "cell": {"a": 5.109, "c": 13.767}, "sites": [["Ni", "3a", 0, 0, 0], ["Ni", "3a", 0, 0, 0.2017], ["Ni", "3a", 0, 0, 0.4939], ["Te", "3a", 0, 0, 0.6958], ["O", "9b", 0.032, 0.6917, 0.7659], ["O", "9b", 0.04, 0.3702, 0.2718]]}}, "measured": ["Measured at 292 K: a = 5.109 Å and c = 13.767 Å (Becker and Berger, Acta Crystallographica E, 2006; COD 2211031). The relaxed volume is 1.6% smaller. In the measured cell, the relaxed fractional coordinates put every atom within 0.11 Å of its measured place. One Te atom's 6 nearest O in the measured crystal lie at a mean of 1.94 Å, and in the relaxed one the same atoms lie at a mean of 2.00 Å. Either the calculation or the measurement may be at fault, since published coordinates are often much less sure than the cell."], "notes_on_the_results": {"notes": ["Relaxed Ni₃TeO₆: space group R3, 10 atoms in the primitive cell, 10.21 Å³ per atom, 6.50 g/cm³", "Neighbours: Ni1 has 6 O (3 at 1.99 and 3 at 2.03 Å) [NiO₆ octahedron, angles 83 to 99°]. Ni2 has 6 O (3 at 2.00 and 3 at 2.13 Å) [NiO₆ octahedron, angles 79 to 102°]. Ni3 has 6 O (3 at 2.00 and 3 at 2.08 Å) [NiO₆ octahedron, angles 79 to 100°]. Te has 6 O (3 at 1.98 and 3 at 2.03 Å) [TeO₆ octahedron, angles 82 to 100°]. O1 has 1 Te at 1.98 Å and 3 Ni (1 at 2.00, 1 at 2.03 and 1 at 2.13 Å). O2 has 3 Ni (1 at 1.99, 1 at 2.00 and 1 at 2.08 Å) and 1 Te at 2.03 Å. The shortest Ni–Ni distance is 2.75 Å.", "Elemental O couldn't be calculated in AM05, so there is no formation energy.", "Magnetism: ferrimagnetic, with a net moment of 2.00 μB per formula unit (μ₀M = 0.228 T). Spins are opposed in all of the Ni1–Ni2 pairs at 2.75 Å and in none of the Ni2–Ni3 pairs at 2.97 Å. The moments within atomic spheres, whose radii are about 0.4 of each atom's shortest bond and so grow with it, are Ni1 −1.22, Ni2 1.42, Ni3 1.34, O1 0.04, O2 0.09 μB.", "This is the lowest state found from 17 collinear starts. On the structure relaxed from parallel spins, rougher runs with fewer k-points give the states these energies in meV per Ni, by the share of pairs that are opposed: this order (all of Ni1–Ni2 at 2.79 Å, none of Ni2–Ni3 at 2.99 Å, all of Ni1–Ni2 at 3.44 Å and all of Ni1–Ni3 at 3.75 Å), −57; none of Ni1–Ni2 at 2.79 Å, none of Ni2–Ni3 at 2.99 Å, all of Ni1–Ni2 at 3.44 Å and all of Ni1–Ni3 at 3.75 Å, −52; none of Ni1–Ni2 at 2.79 Å, 1/3 of Ni2–Ni3 at 2.99 Å, 1/3 of Ni1–Ni2 at 3.44 Å and 2/3 of Ni1–Ni3 at 3.75 Å, −40; parallel, 0. With each relaxed and with the full k-points, this state lies 77 meV per Ni below parallel spins. The list leaves out further states, from −39 up.", "Band gap (AM05): 0.15 eV, from the top of the valence bands at a point near k = (0, 0, 1.18) in the minority spin to the bottom of the conduction bands at Γ in the other. The least direct gap within one spin is 0.32 eV, at a point near k = (0, 0, 0.09). Here k is in the reciprocal axes of the conventional cell."]}, "run_times": {"this_calculation": ["VASP, AM05 single point, 10 runs (10 atoms): from 28 s (4×4×4 k-mesh, spin-polarised, light settings) to 1.8 min (6×6×6 k-mesh, spin-polarised) on 16 vCPUs, summing to 9.1 min.", "VASP, AM05 single point, 12 runs (20 atoms, spin-polarised, light settings): from 49 s (49 k-points) to 4.2 min (64 k-points) on 32 vCPUs, summing to 23 min.", "The learned potential PET-OMat, finite-difference Hessian to precondition DFT's relaxation, 3 runs: from 11 s (20 atoms) to 12 s (10 atoms) on 4 vCPUs (AMD EPYC), summing to 35 s.", "VASP, AM05 relaxation, 2 runs (10 atoms, 98 k-points, spin-polarised, 5 steps): 2.9 to 4.1 min each on 16 vCPUs (AMD EPYC).", "VASP, AM05 relaxation (20 atoms, 49 k-points, spin-polarised, 4 steps): 4.7 min on 32 vCPUs (AMD EPYC).", "VASP, AM05 single point with band energies (10 atoms, 6×6×6 k-mesh, bands at 265 k-points, spin-polarised): 6.1 min on 16 vCPUs (AMD EPYC).", "Together these used 21 vCPU-hours."]}}